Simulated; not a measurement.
{"formula": "CsUSe2", "space_group": "R-3m", "property": "orbital make-up of the electronic states", "method": {"name": "r²SCAN+rVV10, with Löwdin's projections of the states", "program": "our DFT code", "known_error": "In our tests on 61 crystals, our DFT code and VASP agreed within 0.05 eV on a centre and 1 point on a share nine times in ten, but another choice of orbitals often changes a share by 10 to 60% of itself, and typically moves a centre by 0.1 eV, or by 0.3 for an early metal's d and 0.7 for a metal's p."}, "notes": ["Our DFT code projects the states on free atoms' orbitals, made orthogonal by Löwdin's method, and our own script averages over energy, so counts and shares are approximate.", "A shell's centre is the mean energy of the middle 80% of its filled states, over all its element's atoms, and its marks are the means around their 10% and 90% points. Its count includes its share of the bonds, so a formally empty shell has one too.", "Energies are from the Fermi level, and states are counted down to −12 eV, or −17 for Cs 5p, U 6d and Se 4p. A shell may have gaps between its marks, so its centre is a mean and needn't be a level. Weight in a distant band can pull a mark far out, and the centre too.", "In reality the 5f states of U are much changed by spin–orbit coupling and by correlation, which are left out, so their figures are only a rough guide.", "Densities of states are of both spins, and are converged to about 5%, except beside narrow peaks and in dips. Those at the Fermi level are averaged over about 0.1 eV, so beside a steep edge they take in its tail.", "The empty d shell of Cs isn't projected on, though those of Ca, Sr and Ba are. So the other atoms' figures take in part of that weight, and can read up to about a fifth higher than they would beside one of those three.", "The rest of the states lies in shells that aren't named, such as most elements' outer s, or in no orbital, as between the atoms. Most metals' empty p shells aren't projected on, so their neighbours' counts and shares take in part of that weight.", "The d shell of U is wide enough to take in part of the neighbours' states, so its weight in the filled states and at the Fermi level can be too high.", "These states are calculated without spin–orbit coupling, which would split Cs 5p and Se 4p.", "The remaining notes are on the crystal's structure and ground state.", "A partly filled 5f shell has several states in r²SCAN, and a calculation can end in one that is up to 0.1 eV per atom above the lowest, with another gap and another ranking of the magnetic orders.", "The ground state's moments on uranium are the spins alone, without the orbital moments that spin–orbit coupling brings. The real moments on uranium, and their order, may be quite different, or they may vanish.", "r²SCAN puts the filled 5f levels of uranium too high and the empty ones too low, which can close a gap, and then makes its magnetic order unreliable.", "r²SCAN+rVV10 can give a metal moments that are too large, or that the real one lacks, and can choose the wrong order."], "caution": "The crystal's structure or ground state is in some doubt; see the notes after the results.", "structure": {"cell": {"a": 4.297, "c": 25.226}, "sites": [["Cs", "3a", 0, 0, 0], ["U", "3b", 0, 0, 0.5], ["Se", "6c", 0, 0, 0.2309]], "relaxed_in": "r²SCAN+rVV10", "starting_structure": "a calculated one from the Alexandria database"}, "values": {"filled_shells": {"Cs 5p": {"electrons_per_atom": 6.0, "centre_eV": -10.26, "lower_mark_eV": -10.7, "upper_mark_eV": -10.1}, "U 6d": {"electrons_per_atom": 2.0, "centre_eV": null, "lower_mark_eV": null, "upper_mark_eV": -2.0}, "U 5f": {"electrons_per_atom": 3.1, "centre_eV": -0.66, "lower_mark_eV": -2.4, "upper_mark_eV": -0.3}, "Se 4p": {"electrons_per_atom": 4.7, "centre_eV": -3.53, "lower_mark_eV": -4.6, "upper_mark_eV": -2.8}}, "states_at_the_fermi_level_per_eV_per_atom": 0.1, "mean_states_per_eV_per_atom_in_ranges_from_the_fermi_level": {"−1.5 to 0 eV": 0.5, "−0.3 to 0 eV": 0.46, "0 to 0.3 eV": 0.096, "0 to 1.5 eV": 0.89}, "shares_at_the_fermi_level_percent": {"U 5f": 69, "U 6d": 15, "Se 4p": 11, "the rest": 5}, "states_at_the_fermi_level_per_eV_per_atom_of_its_element": {"U 6d": 0.061, "U 5f": 0.28, "Se 4p": 0.022}}, "ground_state": {"method": "r²SCAN+rVV10", "program": "our DFT code", "energy_above_hull_meV_per_atom": 0, "magnetic_order": "ferromagnetic", "kind_of_order_is_decided_in_this_method": false}, "notes_on_the_results": {"notes": ["Part of U 6d lies far down, among the s bands, which pull its lower mark down to −13.4 eV, and can pull its centre too, which comes out at −4.75 eV, so neither is given as a value.", "Within 1.5 eV of the Fermi level the density of states, per eV and atom and averaged over about 0.1 eV, is highest (2.09) at +1.45 eV. Unaveraged, it is under 0.002, as in a gap or a very light band, from about −2.47 to −0.77 eV.", "The remaining notes are on the crystal's structure and ground state.", "The magnetic order is undecided, since the lowest states are too close to rank with confidence.", "The ground state's bands, in r²SCAN+rVV10, touch or overlap only slightly, and that functional can close a real gap.", "Spin–orbit coupling takes the ground state's density of states at the Fermi level from 0.10 to 0.25 per eV per atom."]}, "run_times": {"this_property": ["Our DFT code, r²SCAN+rVV10 single point with density of states (4 atoms, 10×10×10 k-mesh, 18×18×18 k-mesh for the density of states, spin-polarised): 34 s on 16 vCPUs (AMD EPYC)."]}}